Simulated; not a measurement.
{"formula": "BiTeI", "space_group": "P3m1", "property": "relaxed structure and ground state", "method": {"name": "r²SCAN", "program": "VASP 6.6.1", "in_general": "The crystal is relaxed with density functional theory in VASP, a plane-wave PAW code, using r²SCAN, a meta-GGA functional, with spin. DFT starts from a learned potential's guess (PET-MAD or PET-OMat) where that lies near the starting structure, and from the starting structure too where the guess goes far. A few collinear magnetic orders are tried wherever a moment survives, and the relaxation keeps the starting symmetry unless such an order lowers it. All this is at 0 K, for perfectly ordered crystals, without zero-point energy, spin–orbit coupling, a Hubbard U or long-range dispersion forces. VASP gives the energies, forces and stresses, and our own optimiser moves the atoms and the cell, with the stress corrected for the finite cutoff.", "caveats": ["Spin–orbit coupling, which is left out, may narrow or close this gap. In our tests on 266 insulators with bismuth, pooled over methods from PBE and r²SCAN to hybrids and G₀W₀, it took 0.45 eV off the gap in the median, and up to 1.7.", "It is sometimes given in P3, a subgroup of this structure's P3m1."]}, "values": {"volume_Å3_per_atom": 40.57, "density_g_per_cm3": 6.32, "formation_energy_eV_per_atom": -0.42, "cohesive_energy_eV_per_atom": 2.35, "band_gap_eV": 1.55, "least_direct_gap_eV": 1.64, "magnetic_order": "none"}, "structure": {"cell": {"a": 4.396, "c": 7.272}, "sites": [["Bi", "1a", 0, 0, 0], ["Te", "1b", "1/3", "2/3", 0.2327], ["I", "1c", "2/3", "1/3", 0.7124]], "relaxed_in": "r²SCAN", "starting_structure": "a calculated one from the Materials Project", "before_relaxation": {"space_group": "P3m1", "cell": {"a": 4.396, "c": 7.223}, "sites": [["Bi", "1a", 0, 0, 0], ["Te", "1b", "1/3", "2/3", 0.2345], ["I", "1c", "2/3", "1/3", 0.7102]]}}, "notes_on_the_results": {"notes": ["Relaxed BiTeI: space group P3m1, 3 atoms in the primitive cell, 40.57 Å³ per atom, 6.32 g/cm³", "Neighbours: Bi has 3 Te at 3.05 Å and 3 I at 3.29 Å [BiTe₃I₃ octahedron, angles 84 to 92°]. Te has 3 Bi at 3.05 Å. I has 3 Bi at 3.29 Å.", "The strongest bonds, judged by their lengths, form layers, and the shortest contact between those is Te–I at 4.31 Å.", "Formation energy: −0.420 eV per atom, from rhombohedral Bi (space group R-3m), trigonal Te (space group P3_121) and solid I₂ (space group Cmce).", "Magnetism: no moments survive from a start with parallel spins.", "Band gap (r²SCAN): 1.55 eV, indirect, from a point near k = (0.05, 0.05, 0.5) to A. At their nearest, the two edges' k-points lie 0.15 Å⁻¹ apart. The least direct gap is 1.64 eV, at A. Spin–orbit coupling, which is left out, may narrow or close this gap. In our tests on 266 insulators with bismuth, pooled over methods from PBE and r²SCAN to hybrids and G₀W₀, it took 0.45 eV off the gap in the median, and up to 1.7. Here k is in the reciprocal axes of the conventional cell."]}, "run_times": {"this_calculation": ["VASP, r²SCAN single point (3 atoms, 75 k-points, spin-polarised, light settings): 22 s on 4 vCPUs (AMD EPYC).", "The learned potential PET-OMat, finite-difference Hessian to precondition DFT's relaxation, 2 runs (3 atoms): 6 to 8 s each on 4 vCPUs (AMD EPYC).", "VASP, r²SCAN relaxation, 2 runs (3 atoms, 3 steps): 51 s (75 k-points) and 69 s (196 k-points) on 4 vCPUs (AMD EPYC).", "VASP, r²SCAN single point with band energies (3 atoms, 108 k-points, bands at 98 k-points): 64 s on 4 vCPUs (AMD EPYC).", "Together these used 15 vCPU-minutes."]}}